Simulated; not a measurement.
{"formula": "EuCuSb", "space_group": "P6_3/mmc", "property": "Mössbauer parameters", "of": {"nucleus": "151Eu"}, "method": {"name": "r²SCAN", "program": "dft", "known_error": "In our tests its isomer shifts missed 26 measured ones by 1.3 mm/s on average, of a range of 14."}, "notes": ["The parameters are for atoms at rest. Velocities are for the γ ray of 21.54 keV. The coupling is eQVzz, for the ground level's tabulated quadrupole moment Q of +903 mb (Stone, IAEA, INDC(NDS)-0833, 2021).", "The isomer shift is against EuF₃, from the density at the nucleus by a straight line that is fitted to the measured shifts of 26 sites. It spreads the shifts of Eu(II) about half as widely again as they are measured. For Eu(III) it has held only in oxides and a fluoride. Beside Cl and Br, r²SCAN left that ion partly divalent, and its shift 4 mm/s too low. We haven't compared this nucleus's calculated couplings with measured ones.", "Spin–orbit coupling is left out, which can move the gradients at and beside Eu and Sb. In our tests it moved some heavy elements' by next to nothing, and Bi's in Bi₂Se₃ by over half.", "The gradients are those of the magnetic state, whose order, uneven filling of the orbitals or slight distortion can give a site a gradient or an asymmetry that the structure's symmetry forbids.", "In a metal, Eu that is really trivalent or of intermediate valence can come out too nearly divalent, with a shift that is several mm/s too low.", "The remaining notes are on the crystal's structure and ground state.", "r²SCAN puts Eu's filled 4f levels too high, which narrows the gap of a compound of divalent Eu or closes it, and its volume can be 5% too small.", "r²SCAN can choose the wrong magnetic order in a metal."], "caution": "The crystal's structure or ground state is in some doubt; see the notes after the results.", "structure": {"cell": {"a": 4.464, "c": 8.569}, "sites": [["Eu", "2a", 0, 0, 0], ["Cu", "2c", "1/3", "2/3", 0.25], ["Sb", "2d", "1/3", "2/3", 0.75]], "relaxed_in": "r²SCAN", "starting_structure": "a calculated one from the Materials Project"}, "values": {"sites": {"Eu": {"isomer_shift_mm_per_s": -10.8, "quadrupole_coupling_mm_per_s": -1.79, "Vzz_1e21_V_per_m2": -1.42, "asymmetry": 0, "Vzz_axis": "along c"}}}, "ground_state": {"method": "r²SCAN", "program": "dft", "energy_above_hull_meV_per_atom": 0, "magnetic_order": "ferromagnetic"}, "notes_on_the_results": {"notes": ["No hyperfine field is given, since in our tests at Eu and Gd its contact part was 3 to 8 times the whole measured field.", "The remaining notes are on the crystal's structure and ground state.", "Spin–orbit coupling takes the ground state's density of states at the Fermi level from 0.26 to 0.55 per eV per atom. So large a change may come from a sharp peak, and is then unreliable."]}, "run_times": {"this_property": ["r²SCAN single point with electric field gradients, 2 runs (6 atoms, spin-polarised): 28 s (1,568 k-points) and 50 s (3,240 k-points) on 16 vCPUs (AMD EPYC)."]}}